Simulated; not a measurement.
{"formula": "TlYMgBr6", "space_group": "P-31c", "property": "electric field gradients and quadrupole couplings", "method": {"name": "r²SCAN+rVV10", "program": "dft", "known_error": "In our tests on 74 crystals, 83 quadrupole couplings of various elements lay typically 10% from the measured ones, and within 25% four times in five, though small ones can be far off."}, "notes": ["The gradients are for atoms at rest. Vzz is the tensor's principal value of largest size. A coupling is the size of eQVzz/h, for the isotope's tabulated quadrupole moment Q (Stone, IAEA, INDC(NDS)-0833, 2021).", "Spin–orbit coupling is left out, which can move the gradients at and beside Tl. In our tests it moved some heavy elements' by next to nothing, and Bi's in Bi₂Se₃ by over half.", "We haven't compared a gradient at Tl with measurement, so the known error doesn't cover it.", "The remaining notes are on the crystal's structure and ground state.", "The gap of a halide in r²SCAN+rVV10 is typically 25 to 35% too narrow, by our tests.", "With spin–orbit coupling a gap in r²SCAN+rVV10 is usually too narrow, so it needn't be nearer the real one than the gap without."], "values": {"sites": {"Tl": {"Vzz_1e21_V_per_m2": -1.73, "asymmetry": 0.0}, "Y": {"Vzz_1e21_V_per_m2": 0.49, "asymmetry": 0.0}, "Mg": {"Vzz_1e21_V_per_m2": -0.122, "asymmetry": 0.0, "isotope": "25Mg", "quadrupole_coupling_size_MHz": 0.588, "highest_NQR_line_MHz": 0.177}, "Br": {"Vzz_1e21_V_per_m2": -10.7, "asymmetry": 0.11, "Vzz_axis": "at 86° to its shortest bond (to Mg)", "isotope": "79Br", "quadrupole_coupling_size_MHz": 79.7, "highest_NQR_line_MHz": 39.9}}}, "structure": {"cell": {"a": 7.089, "c": 13.919}, "sites": [["Tl", "2b", 0, 0, 0], ["Y", "2c", "1/3", "2/3", 0.25], ["Mg", "2d", "2/3", "1/3", 0.25], ["Br", "12i", 0.0122, 0.3797, 0.6365]], "relaxed_in": "r²SCAN+rVV10", "starting_structure": "a calculated one from the Alexandria database"}, "ground_state": {"method": "r²SCAN+rVV10", "program": "dft", "energy_above_hull_meV_per_atom": 35, "magnetic_order": "none"}, "notes_on_the_results": {"notes": ["Among the atoms of Br, Vzz lies along 6 different directions.", "By Löwdin's projections, Br's p orbital along the axis of Vzz holds 1.90 electrons, and the two across it 1.81 each on average. These counts move charge from anions to cations, so they compare only between sites with like neighbours, and to about 0.03 electron. In our tests an imbalance of under 0.2 electron followed the gradient poorly."]}, "run_times": {"this_property": ["r²SCAN+rVV10 single point with electric field gradients (18 atoms, 75 k-points): 10 s on 16 vCPUs (Intel Xeon).", "r²SCAN+rVV10 single point (18 atoms, 75 k-points): 20 s on 16 vCPUs (Intel Xeon).", "Together these used 8.0 vCPU-minutes."]}}